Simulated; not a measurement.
{"formula": "C12H14BrCuN2", "space_group": "P-1", "property": "electric field gradients and quadrupole couplings", "method": {"name": "r²SCAN+rVV10", "program": "dft", "known_error": "In our tests on 74 crystals, 83 quadrupole couplings of various elements lay typically 10% from the measured ones, and within 25% four times in five, though small ones can be far off."}, "notes": ["The gradients are for atoms at rest. Vzz is the tensor's principal value of largest size. A coupling is the size of eQVzz/h, for the isotope's tabulated quadrupole moment Q (Stone, IAEA, INDC(NDS)-0833, 2021). A site's number counts its element's sites in the structure's order.", "Our tests had no ²H, and no ¹⁴N in a molecule. Where water or a CH₃, NH₃ or NH₄ group turns, a measured coupling is an average, and can be far smaller.", "The remaining notes are on the crystal's structure and ground state.", "r²SCAN binds monovalent Cu in halides too weakly against divalent Cu and the metal, by 0.3 to 0.5 eV for each Cu atom in our tests against measurement. So it makes the real CuCl, CuBr and CuI unstable, and halides with less Cu too stable.", "r²SCAN+rVV10 puts Cu's and Ag's filled d levels too high, so such a compound's gap is typically 0.6 to 1.1 eV too narrow, and can close."], "caution": "Some of these results are doubtful; see the notes after them.", "values": {"sites": {"N1": {"Vzz_1e21_V_per_m2": -5.89, "asymmetry": 0.1, "isotope": "14N", "quadrupole_coupling_size_MHz": 2.91, "highest_NQR_line_MHz": 2.26}, "N2": {"Vzz_1e21_V_per_m2": -5.84, "asymmetry": 0.08, "isotope": "14N", "quadrupole_coupling_size_MHz": 2.88, "highest_NQR_line_MHz": 2.22}, "H1": {"Vzz_1e21_V_per_m2": 2.8, "asymmetry": 0.09, "isotope": "2H", "quadrupole_coupling_size_MHz": 0.194, "highest_NQR_line_MHz": 0.15}, "H2": {"Vzz_1e21_V_per_m2": 2.76, "asymmetry": 0.07, "isotope": "2H", "quadrupole_coupling_size_MHz": 0.191, "highest_NQR_line_MHz": 0.147}, "H3": {"Vzz_1e21_V_per_m2": 2.77, "asymmetry": 0.07, "isotope": "2H", "quadrupole_coupling_size_MHz": 0.191, "highest_NQR_line_MHz": 0.147}, "H4": {"Vzz_1e21_V_per_m2": 2.9, "asymmetry": 0.07, "isotope": "2H", "quadrupole_coupling_size_MHz": 0.201, "highest_NQR_line_MHz": 0.154}, "H5": {"Vzz_1e21_V_per_m2": 2.79, "asymmetry": 0.03, "isotope": "2H", "quadrupole_coupling_size_MHz": 0.193, "highest_NQR_line_MHz": 0.146}, "H6": {"Vzz_1e21_V_per_m2": 2.84, "asymmetry": 0.09, "isotope": "2H", "quadrupole_coupling_size_MHz": 0.196, "highest_NQR_line_MHz": 0.152}, "H7": {"Vzz_1e21_V_per_m2": 2.74, "asymmetry": 0.05, "isotope": "2H", "quadrupole_coupling_size_MHz": 0.189, "highest_NQR_line_MHz": 0.144}, "H8": {"Vzz_1e21_V_per_m2": 2.64, "asymmetry": 0.04, "isotope": "2H", "quadrupole_coupling_size_MHz": 0.183, "highest_NQR_line_MHz": 0.139}, "H9": {"Vzz_1e21_V_per_m2": 2.89, "asymmetry": 0.08, "isotope": "2H", "quadrupole_coupling_size_MHz": 0.2, "highest_NQR_line_MHz": 0.154}, "H10": {"Vzz_1e21_V_per_m2": 2.85, "asymmetry": 0.04, "isotope": "2H", "quadrupole_coupling_size_MHz": 0.197, "highest_NQR_line_MHz": 0.15}, "H11": {"Vzz_1e21_V_per_m2": 2.76, "asymmetry": 0.05, "isotope": "2H", "quadrupole_coupling_size_MHz": 0.191, "highest_NQR_line_MHz": 0.145}, "H12": {"Vzz_1e21_V_per_m2": 2.79, "asymmetry": 0.06, "isotope": "2H", "quadrupole_coupling_size_MHz": 0.193, "highest_NQR_line_MHz": 0.147}, "H13": {"Vzz_1e21_V_per_m2": 2.65, "asymmetry": 0.03, "isotope": "2H", "quadrupole_coupling_size_MHz": 0.183, "highest_NQR_line_MHz": 0.139}, "H14": {"Vzz_1e21_V_per_m2": 2.76, "asymmetry": 0.07, "isotope": "2H", "quadrupole_coupling_size_MHz": 0.191, "highest_NQR_line_MHz": 0.146}, "Cu": {"Vzz_1e21_V_per_m2": 14.2, "asymmetry": 0.4, "Vzz_axis": "at 86° to its shortest bond (to N)", "isotope": "63Cu", "quadrupole_coupling_size_MHz": 75.7, "highest_NQR_line_MHz": 38.8}, "C1": {"Vzz_1e21_V_per_m2": 2.91, "asymmetry": 0.93}, "C2": {"Vzz_1e21_V_per_m2": 2.98, "asymmetry": 0.88}, "C3": {"Vzz_1e21_V_per_m2": 2.72, "asymmetry": 0.07}, "C4": {"Vzz_1e21_V_per_m2": 2.61, "asymmetry": 0.18}, "C5": {"Vzz_1e21_V_per_m2": 4.03, "asymmetry": 0.13}, "C6": {"Vzz_1e21_V_per_m2": 0.93, "asymmetry": 0.52}, "C7": {"Vzz_1e21_V_per_m2": 2.96, "asymmetry": 0.89}, "C8": {"Vzz_1e21_V_per_m2": 2.56, "asymmetry": 0.18}, "C9": {"Vzz_1e21_V_per_m2": 2.96, "asymmetry": 0.89}, "C10": {"Vzz_1e21_V_per_m2": 0.89, "asymmetry": 0.39}, "C11": {"Vzz_1e21_V_per_m2": 4.06, "asymmetry": 0.14}, "C12": {"Vzz_1e21_V_per_m2": 2.7, "asymmetry": 0.08}, "Br": {"Vzz_1e21_V_per_m2": 11.1, "asymmetry": 0.24, "isotope": "79Br", "quadrupole_coupling_size_MHz": 82.9, "highest_NQR_line_MHz": 41.8}}}, "structure": {"cell": {"a": 7.612, "b": 8.824, "c": 9.738, "alpha": 95.81, "beta": 104.34, "gamma": 109.67}, "sites": [["N", "2i", 0.0542, 0.3434, 0.1877], ["N", "2i", 0.314, 0.5804, 0.9599], ["H", "2i", -0.0015, 0.1635, 0.0119], ["H", "2i", 0.0912, 0.5032, 0.3707], ["H", "2i", 0.0663, 0.7174, 0.5063], ["H", "2i", 0.1534, 0.0688, 0.8789], ["H", "2i", 0.1573, 0.1418, 0.6183], ["H", "2i", 0.2114, 0.3425, 0.8448], ["H", "2i", 0.211, 0.0035, 0.5044], ["H", "2i", 0.3787, 0.1092, 0.6756], ["H", "2i", 0.3621, 0.4158, 0.6514], ["H", "2i", 0.4036, 0.3649, 0.4334], ["H", "2i", 0.3131, 0.1559, 0.3423], ["H", "2i", 0.4114, 0.0799, 0.1305], ["H", "2i", 0.4479, 0.7524, 0.538], ["H", "2i", 0.4326, 0.8246, 0.0592], ["Cu", "2i", 0.1721, 0.5178, 0.0965], ["C", "2i", -0.0139, 0.1848, 0.12], ["C", "2i", 0.0346, 0.3741, 0.32], ["C", "2i", 0.0528, 0.7486, 0.613], ["C", "2i", 0.1015, 0.9438, 0.8192], ["C", "2i", 0.1245, 0.9128, 0.6827], ["C", "2i", 0.2226, 0.0489, 0.6159], ["C", "2i", 0.2981, 0.469, 0.8478], ["C", "2i", 0.3805, 0.5116, 0.7389], ["C", "2i", 0.4212, 0.7388, 0.9663], ["C", "2i", 0.4408, 0.2704, 0.3802], ["C", "2i", 0.4833, 0.6762, 0.7411], ["C", "2i", 0.4934, 0.2095, 0.1391], ["Br", "2i", 0.2099, 0.7805, 0.252]], "relaxed_in": "r²SCAN+rVV10", "starting_structure": "a measured one from the Crystallography Open Database"}, "ground_state": {"method": "r²SCAN+rVV10", "program": "dft", "energy_above_hull_meV_per_atom": 162, "magnetic_order": "none"}, "notes_on_the_results": {"notes": ["By Löwdin's projections, Cu's d orbitals hold 9.74 electrons, and dxy + dx²−y² − (dxz + dyz)/2 − dz² is +0.01, with z along the axis of Vzz. These counts move charge from anions to cations, so they compare only between sites with like neighbours, and to about 0.03 electron. A positive imbalance makes Vzz more positive, but uneven p orbitals, which aren't counted, often outweigh it.", "Where the asymmetry is near 1, Vzz's sign and axis say little.", "The remaining notes are on the crystal's structure and ground state.", "Its volume ends 8% smaller than in the measured structure from which it began. The calculation leaves out thermal and zero-point expansion."]}, "run_times": {"this_property": ["r²SCAN+rVV10 single point with electric field gradients (60 atoms, 72 k-points): 83 s on 16 vCPUs (Intel Xeon).", "r²SCAN+rVV10 single point (60 atoms, 72 k-points): 46 s on 16 vCPUs (Intel Xeon).", "Together these used 34 vCPU-minutes."]}}